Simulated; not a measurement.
{"material": "amorphous SiO₂/largely crystalline HfO₂ with an oxide layer of Sr, at 3.6×10¹⁴ cations/cm²", "family": "thinner and thicker dipole layers between amorphous silica and largely crystalline hafnia", "design": {"dopant": "Sr", "codopant": null, "share": 50, "cations": 4}, "added_cations_1e14_per_cm2": {"Sr": 3.63}, "method": "Learned potentials made this structure. NEP89 quenched the two films, and PET-MAD relaxed them, and then, with every mass set to 25 u, melted the middle of the stack at 5000 K, held it at 3200 K for 4.5 ps, cooled it to 1400 K in 9 ps and then to 100 K, and relaxed it. r²SCAN at 500 eV (PAW, Γ point, dipole correction) then relaxed it for up to 12 steps, towards 0.12 eV/Å. Atoms tagged 0 stayed where the potentials put them, and those tagged 2 moved as one body. The undoped stacks' and crystalline oxides' values were calculated beforehand in the DFT code, with the same PAW files. A threshold shift is the vacuum step of a blank, which is the same stack with a layer of HfO₂, less this stack's. The blank's layer has as many cations as this one. What HSE06 adds to the blank is taken from a blank with eight. No cell was tested for whether bonds still join the silica to the hafnia.", "check_against_measurements": "At this dose the method failed its check. With La, Al and Y, mean shifts from the blank were 0.165 V off, where predicting no shift gives 0.166, though the three came out in the measured order. From the stack with no layer, which wasn't the check's zero, they were 0.05 V off. The measured values were interpolated or scaled from other doses, and the other elements and quantities are unchecked at this one. Measured with Sr alone, in other stacks: the most negative of five caps of unknown dose (Kirsch et al., Applied Physics Letters, 2008), whose shifts were 0.25 to 0.6 V in size (Sivasubramani et al., VLSI Symposium 2007).", "limits": "There is no silicon channel, gate metal or fixed charge, and the layer was put at the interface by hand. The potentials have no explicit long-range electrostatics. PET-MAD's energies favour large dipoles more than r²SCAN's do, so it probably exaggerates differences between layers. The slab's free faces can set its gap. The melt's height is fixed by an assumed volume for each oxide, which the added thickness mostly repeats.", "note": "This is one small glass. Its step scatters from glass to glass by 0.6 to 1.2 V, depending on the layer, so only the mean of many is a prediction. A state's shares are as the DFT code divides it among the atoms, and another division would give other shares.", "zero_of_the_shifts": "The blank only adds HfO₂ to HfO₂, which should shift nothing, yet its vacuum step lies 0.21 ± 0.05 V from that of the stack with no layer, for an unknown cause. So the zero of these shifts is unsure by about that much, and those from the blank were mostly more negative than the measured ones.", "threshold_shift_of_all_cells_V": {"mean": -0.639, "standard_error": 0.076, "cells": 128, "mean_from_the_stack_with_no_layer": -0.425}, "r2SCAN": {"vacuum_step_hafnia_less_silica_eV": -0.42, "slab_gap_eV": 4.437, "highest_filled_state_shares": {"Si": 0.0, "O": 0.96, "Hf": 0.04, "Sr": 0.0}, "lowest_empty_state_shares": {"Si": 0.0, "O": 0.39, "Hf": 0.6, "Sr": 0.0}, "threshold_shift_V": -0.732, "largest_force_left_eV_per_angstrom": 0.648, "dopants": {"Sr": {"effective_coordination_number": 5.59, "oxygen_bond_angstrom": 2.547, "share_of_its_oxygens_on_Si": 0.7, "share_of_its_oxygens_on_Hf": 0.74}}, "Si_O_Si_bridges": 40, "oxygens_on_one_Si": 17, "O_O_bonds": 0}, "structure_from_the_learned_potentials": {"cell_angstrom": [10.5, 10.5, 28.0], "elements": "Si O O O O Si O Si O O O O O O O O Si O O O O Si Si O Si Si Si Si O O O O O O O O O Si O O O Si Si O O O Si O Si Si Si Si O O Si O O O O O O O Si Si O O Si Si O Si O O Hf O O O Hf O O Hf O Hf Hf Hf O O O Hf Hf Hf O O O O O O O O O O O Hf O Hf Hf O O O Hf Hf O Hf O Hf O O O O O Hf Hf O O O O O Hf O O O O Hf Hf O Hf O O O O O O O Hf Hf O O Sr Sr O O Sr Sr", "tags": "11111001100110100000000001110111011111111100100110011011011010110000000121211111112121121212121212212222112111111121222221222111221221112222122211111111", "positions_angstrom": [[2.53, 9.659, 11.004], [6.338, 4.281, 11.639], [7.947, 10.324, 12.82], [2.195, 8.055, 11.016], [3.938, 10.274, 10.413], [8.188, 0.898, 6.851], [1.486, 5.811, 5.202], [4.367, 2.705, 14.967], [0.049, 6.822, 12.193], [5.612, 6.841, 7.198], [10.018, 4.666, 8.461], [8.146, 3.624, 9.748], [5.233, 6.226, 15.375], [2.063, 1.444, 7.822], [8.818, 9.321, 10.446], [3.98, 1.221, 5.873], [5.26, 0.381, 6.444], [0.76, 6.857, 7.517], [5.217, 0.581, 8.045], [10.128, 4.132, 5.955], [8.543, 2.496, 7.178], [6.962, 6.324, 7.997], [1.515, 7.2, 6.111], [6.756, 0.891, 6.039], [4.861, 9.972, 9.153], [1.489, 6.59, 11.337], [9.246, 2.501, 10.133], [7.204, 9.118, 13.688], [9.312, 0.175, 5.877], [4.728, 1.271, 14.248], [8.298, 5.944, 11.238], [2.465, 5.668, 12.259], [3.102, 7.544, 6.325], [10.348, 0.56, 12.071], [5.672, 9.11, 13.216], [2.628, 10.151, 12.515], [6.279, 9.442, 9.774], [0.204, 2.134, 12.488], [1.457, 10.424, 10.068], [10.249, 1.693, 9.135], [6.5, 5.599, 9.363], [3.753, 6.949, 15.448], [1.259, 4.335, 5.915], [4.125, 8.691, 8.46], [1.322, 5.844, 9.879], [7.865, 5.227, 7.132], [2.407, 1.551, 6.192], [8.088, 7.748, 13.215], [8.979, 6.472, 12.613], [0.943, 5.465, 8.338], [9.067, 4.085, 7.21], [7.76, 9.171, 9.172], [2.565, 5.889, 15.168], [0.387, 9.993, 7.741], [8.894, 0.037, 11.535], [1.689, 2.492, 12.905], [1.448, 0.438, 5.496], [8.247, 1.383, 10.84], [3.691, 7.908, 14.168], [7.754, 7.709, 8.43], [10.205, 3.112, 11.282], [8.077, 10.421, 8.196], [7.328, 4.822, 10.533], [9.308, 3.87, 14.586], [0.643, 8.482, 5.558], [5.111, 9.277, 6.12], [0.287, 9.986, 6.118], [4.492, 8.036, 7.003], [2.027, 2.975, 5.458], [0.948, 0.635, 8.742], [1.867, 4.512, 7.418], [9.698, 2.411, 13.747], [8.473, 9.681, 21.26], [5.919, 6.459, 18.295], [4.592, 9.674, 22.746], [6.474, 1.202, 17.718], [10.021, 1.199, 18.714], [7.263, 9.564, 15.239], [9.502, 3.636, 16.287], [2.308, 4.273, 13.835], [4.413, 3.846, 13.747], [4.611, 7.778, 18.722], [0.638, 0.919, 22.357], [2.343, 9.588, 17.205], [7.358, 0.932, 20.976], [8.887, 6.174, 19.147], [2.15, 9.938, 15.23], [5.89, 0.927, 22.37], [7.559, 9.782, 17.232], [3.23, 6.165, 21.265], [3.405, 9.636, 19.095], [1.783, 9.667, 22.784], [7.433, 4.322, 17.548], [4.592, 6.168, 22.747], [3.769, 4.646, 17.299], [1.784, 6.164, 22.784], [0.94, 8.14, 17.606], [7.037, 6.18, 22.798], [1.787, 2.665, 22.783], [0.705, 5.382, 17.865], [4.642, 4.424, 20.782], [0.64, 7.917, 22.361], [4.638, 0.922, 20.785], [0.639, 4.417, 22.36], [2.378, 4.404, 18.599], [5.906, 9.31, 18.292], [4.595, 2.676, 22.739], [3.158, 6.233, 19.233], [7.55, 2.578, 16.633], [9.797, 7.913, 18.633], [8.914, 0.966, 16.914], [4.657, 0.9, 18.56], [3.45, 2.57, 19.114], [9.527, 4.377, 18.425], [9.885, 0.931, 20.773], [0.618, 2.956, 18.602], [9.89, 7.926, 20.777], [4.642, 7.916, 20.788], [9.842, 9.68, 22.731], [5.889, 4.427, 22.372], [8.475, 6.18, 21.265], [5.515, 3.063, 16.077], [7.36, 7.928, 20.98], [7.038, 2.678, 22.792], [7.035, 9.678, 22.789], [8.665, 8.087, 17.049], [5.621, 5.068, 16.98], [8.892, 9.763, 19.056], [2.111, 0.917, 20.969], [9.844, 6.175, 22.738], [8.605, 2.634, 19.098], [8.473, 2.681, 21.261], [3.228, 9.668, 21.267], [1.012, 0.418, 17.721], [3.782, 9.923, 14.041], [3.645, 7.837, 16.824], [9.887, 4.429, 20.776], [2.116, 7.915, 20.976], [7.36, 4.434, 20.981], [2.112, 4.416, 20.97], [0.446, 4.409, 14.487], [9.846, 2.677, 22.733], [5.891, 7.924, 22.374], [3.228, 2.668, 21.262], [7.701, 3.275, 14.704], [8.856, 5.371, 13.822], [0.316, 6.583, 15.738], [6.585, 2.214, 12.814], [2.82, 2.901, 15.385], [3.818, 0.491, 16.893], [5.15, 6.116, 12.834], [0.84, 1.644, 15.638]]}, "structure_after_r2SCAN": {"cell_angstrom": [10.5, 10.5, 28.0], "elements": "Si O O O O Si O Si O O O O O O O O Si O O O O Si Si O Si Si Si Si O O O O O O O O O Si O O O Si Si O O O Si O Si Si Si Si O O Si O O O O O O O Si Si O O Si Si O Si O O Hf O O O Hf O O Hf O Hf Hf Hf O O O Hf Hf Hf O O O O O O O O O O O Hf O Hf Hf O O O Hf Hf O Hf O Hf O O O O O Hf Hf O O O O O Hf O O O O Hf Hf O Hf O O O O O O O Hf Hf O O Sr Sr O O Sr Sr", "tags": "11111001100110100000000001110111011111111100100110011011011010110000000121211111112121121212121212212222112111111121222221222111221221112222122211111111", "positions_angstrom": [[2.562, 9.652, 11.061], [6.361, 4.267, 11.598], [7.949, 10.111, 12.779], [2.226, 8.028, 11.028], [3.973, 10.264, 10.445], [8.188, 0.898, 6.851], [1.486, 5.811, 5.202], [4.39, 2.434, 14.726], [0.165, 6.629, 12.198], [5.612, 6.841, 7.198], [10.018, 4.666, 8.461], [8.105, 3.51, 9.69], [5.218, 5.927, 15.231], [2.063, 1.444, 7.822], [8.834, 9.207, 10.392], [3.98, 1.221, 5.873], [5.26, 0.381, 6.444], [0.76, 6.857, 7.517], [5.217, 0.581, 8.045], [10.128, 4.132, 5.955], [8.543, 2.496, 7.178], [6.962, 6.324, 7.997], [1.515, 7.2, 6.111], [6.756, 0.891, 6.039], [4.861, 9.972, 9.153], [1.58, 6.534, 11.314], [9.174, 2.386, 10.148], [7.239, 8.807, 13.549], [9.312, 0.175, 5.877], [4.794, 0.992, 14.069], [8.44, 5.798, 11.143], [2.593, 5.571, 12.149], [3.102, 7.544, 6.325], [10.367, 0.386, 11.926], [5.783, 8.542, 12.962], [2.66, 10.06, 12.598], [6.284, 9.445, 9.755], [0.265, 1.923, 12.398], [1.534, 10.409, 10.037], [10.245, 1.673, 9.146], [6.529, 5.585, 9.359], [3.75, 6.643, 15.341], [1.259, 4.335, 5.915], [4.125, 8.691, 8.46], [1.385, 5.823, 9.847], [7.865, 5.227, 7.132], [2.407, 1.551, 6.192], [8.311, 7.534, 13.214], [9.092, 6.242, 12.56], [0.943, 5.465, 8.338], [9.067, 4.085, 7.21], [7.757, 9.159, 9.155], [2.568, 5.619, 14.97], [0.387, 9.993, 7.741], [8.882, -0.11, 11.507], [1.78, 2.388, 12.497], [1.448, 0.438, 5.496], [8.195, 1.224, 10.803], [3.711, 7.778, 14.204], [7.754, 7.709, 8.43], [10.025, 2.984, 11.374], [8.077, 10.421, 8.196], [7.364, 4.757, 10.491], [9.38, 3.537, 14.424], [0.643, 8.482, 5.558], [5.111, 9.277, 6.12], [0.287, 9.986, 6.118], [4.492, 8.036, 7.003], [2.027, 2.975, 5.458], [0.948, 0.635, 8.742], [1.867, 4.512, 7.418], [9.933, 2.035, 13.784], [8.464, 9.266, 21.095], [5.937, 6.124, 18.114], [4.584, 9.259, 22.581], [6.383, 0.858, 17.446], [9.931, 0.784, 18.581], [7.161, 9.262, 15.108], [9.488, 3.329, 16.12], [2.366, 4.033, 13.596], [4.425, 3.563, 13.517], [4.597, 7.39, 18.575], [0.63, 0.505, 22.192], [2.19, 9.116, 17.107], [7.349, 0.517, 20.811], [8.858, 5.754, 18.963], [1.844, 9.606, 15.18], [5.881, 0.512, 22.205], [7.499, 9.441, 17.058], [3.222, 5.75, 21.1], [3.356, 9.249, 18.896], [1.775, 9.252, 22.619], [7.415, 3.908, 17.358], [4.584, 5.754, 22.582], [3.785, 4.27, 17.122], [1.776, 5.75, 22.619], [0.818, 7.695, 17.453], [7.029, 5.766, 22.633], [1.779, 2.251, 22.618], [0.727, 4.945, 17.681], [4.634, 4.01, 20.617], [0.632, 7.503, 22.196], [4.63, 0.507, 20.62], [0.631, 4.003, 22.195], [2.399, 4.011, 18.422], [5.847, 8.987, 18.157], [4.587, 2.262, 22.574], [3.167, 5.824, 19.072], [7.533, 2.213, 16.362], [9.665, 7.514, 18.469], [8.879, 0.594, 16.763], [4.602, 0.432, 18.288], [3.432, 2.11, 18.87], [9.52, 3.966, 18.233], [9.877, 0.517, 20.608], [0.574, 2.508, 18.338], [9.881, 7.511, 20.612], [4.634, 7.502, 20.623], [9.834, 9.266, 22.566], [5.88, 4.012, 22.207], [8.467, 5.766, 21.1], [5.545, 2.785, 15.82], [7.352, 7.514, 20.815], [7.03, 2.264, 22.627], [7.026, 9.264, 22.624], [8.563, 7.717, 16.879], [5.637, 4.728, 16.807], [8.805, 9.371, 18.898], [2.103, 0.502, 20.804], [9.835, 5.761, 22.574], [8.582, 2.256, 18.962], [8.465, 2.267, 21.096], [3.22, 9.253, 21.102], [1.018, -0.006, 17.754], [3.639, 9.765, 14.299], [3.559, 7.422, 16.762], [9.878, 4.014, 20.611], [2.107, 7.501, 20.81], [7.352, 4.019, 20.816], [2.103, 4.002, 20.805], [0.519, 4.111, 14.327], [9.837, 2.262, 22.568], [5.883, 7.51, 22.209], [3.22, 2.254, 21.097], [7.787, 2.894, 14.429], [8.939, 5.071, 13.703], [0.283, 6.238, 15.547], [6.415, 2.074, 12.527], [2.837, 2.56, 15.138], [3.865, -0.137, 16.492], [5.12, 6.206, 12.625], [0.854, 1.456, 15.769]]}, "run_times": ["melt and quench of 2 cells with the learned potential PET-MAD, 64 runs (152 atoms): 2,214 to 6,472 s each on 4 vCPUs (AMD EPYC, Intel Xeon).", "r²SCAN relaxation, 128 runs (152 atoms): 79 to 532 s each on 16 vCPUs (AMD EPYC, Intel Xeon).", "HSE06 single point, 4 runs (152 atoms): 392 to 471 s each on 16 vCPUs (AMD EPYC)."]}